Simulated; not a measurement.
{"formula": "V3Zn3C", "space_group": "Fd-3m", "property": "relaxed structure and formation energy", "method": {"name": "r²SCAN", "program": "dft", "known_error": "On alloys and other crystals with few anions or none in our tests, it missed measured formation enthalpies by 0.05 eV per atom and volumes by 1.5% on average. Its competing phases and elements may have used any of our builds. Put on one zero, their energies agreed within 0.13 meV per atom in nine of ten, but about one magnetic run in fifty ended in another state."}, "notes": ["A learned potential took the relaxation's first steps, and DFT finished it. No distortion of lower symmetry was looked for, except any that an order of spins or orbitals brings, so the crystal may be unstable against one.", "The hull is built from a list of measured and predicted phases of these elements, in the same method. Most of those were relaxed by a learned potential and then loosely by DFT, which in a few left the potential's cell as it was.", "In our tests the cohesive energies of 22 transition metals missed by 0.4 eV per atom on average, and a compound carries its elements' errors in proportion.", "The states at the Fermi level are averaged over about 0.1 eV.", "A label such as Zn1 counts that element's sites, in the structure's order.", "The formation energy is relative to bcc V, hcp Zn and graphite.", "Our list of phases has no other structure of this formula, so none was compared."], "structure": {"origin_choice": 2, "cell": {"a": 11.089}, "sites": [["V", "48f", 0.449, 0.125, 0.125], ["Zn", "16c", 0, 0, 0], ["Zn", "32e", 0.2103, 0.2103, 0.2103], ["C", "16d", 0.5, 0.5, 0.5]], "relaxed_in": "r²SCAN", "before_relaxation": {"source": "a calculated one from the Alexandria database", "space_group": "Fd-3m", "origin_choice": 2, "cell": {"a": 11.203}, "sites": [["V", "48f", 0.4497, 0.125, 0.125], ["Zn", "16c", 0, 0, 0], ["Zn", "32e", 0.2111, 0.2111, 0.2111], ["C", "16d", 0.5, 0.5, 0.5]]}}, "values": {"formation_energy_eV_per_atom": -0.303, "energy_above_hull_meV_per_atom": 3, "cohesive_energy_eV_per_atom": 4.02, "band_gap_eV": 0.0, "states_at_fermi_level_per_eV_per_atom": 0.32, "unenhanced_sommerfeld_coefficient_mJ_per_K2_per_mol_of_atoms": 0.74, "density_g_per_cm3": 7.03, "volume_Å3_per_atom": 12.17, "magnetic_order": "none", "dimensions_of_bonding": 3, "is_polar": false, "nearest_neighbours_Å": {"V–C": 2.04, "Zn–Zn": 2.41}, "neighbours": {"V": "2 C at 2.04 Å (148° apart), 6 Zn (2 at 2.59, 2 at 2.95 and 2 at 2.97 Å) and 8 V (4 at 2.76 and 4 at 3.01 Å)", "Zn1": "6 Zn at 2.41 Å and 6 V at 2.95 Å [icosahedron]", "Zn2": "6 Zn (3 at 2.41 and 3 at 2.68 Å) and 6 V (3 at 2.59 and 3 at 2.97 Å)", "C": "6 V at 2.04 Å [CV₆ octahedron, angles 85 to 95°]"}, "lowest_mixture_of_other_formulas": [{"formula": "VZn3", "space_group": "Pm-3m", "share_of_atoms": 0.571, "formation_energy_eV_per_atom": -0.106, "structure_is_from": "the Materials Project"}, {"formula": "V2C", "space_group": "Pnma", "share_of_atoms": 0.429, "formation_energy_eV_per_atom": -0.572, "structure_is_by_analogy": true}], "energy_above_that_mixture_meV_per_atom": 3}, "notes_on_the_results": {"notes": ["The V₂C in the mixture lies 9 meV per atom below a measured form, which is in space group Pbcn (COD 1533881).", "No lower state came from starting with parallel spins."]}, "run_times": {"relaxation_and_ground_state": ["The learned potential PET-OMat, first guess at the structure, which DFT may not use (28 atoms): 7 s on 4 vCPUs (Intel Xeon).", "r²SCAN single point, 2 runs (28 atoms): 13 s (5×5×5 k-mesh, light settings) and 25 s (3×3×3 k-mesh, spin-polarised) on 4 vCPUs (Intel Xeon).", "r²SCAN single point, 3 runs (28 atoms): from 5 s (5×5×5 k-mesh, spin-polarised, light settings) to 7 s (7×7×7 k-mesh) on 16 vCPUs (AMD EPYC), summing to 18 s.", "r²SCAN relaxation (28 atoms, 5×5×5 k-mesh, 5 steps): 30 s on 16 vCPUs (Intel Xeon).", "r²SCAN single point with band energies (28 atoms, 5×5×5 k-mesh, bands at 47 k-points): 10 s on 16 vCPUs (AMD EPYC).", "Together these used 18 vCPU-minutes."]}}